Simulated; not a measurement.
{"formula": "CeHf7O16", "space_group": "P-1", "property": "band gap", "method": {"name": "HSE06, without phonons or spin–orbit coupling, but for the values that name the coupling", "program": "dft", "known_error": "In our three tests on gaps that end in an empty f level, HSE06 without spin–orbit coupling lay 0 to 1.1 eV above the measured optical gap."}, "notes": ["Whether the gap is direct is left open, since the calculated cell is nearly 4 copies of a smaller one, whose bands it folds together.", "The change that spin–orbit coupling makes to the gap is from HSE06 made self-consistent with it."], "structure": {"cell": {"a": 8.584, "b": 8.612, "c": 9.554, "alpha": 110.58, "beta": 107.66, "gamma": 105.43}, "sites": [["Ce", "2i", 0.1283, 0.1184, 0.2786], ["Hf", "2i", 0.1264, 0.6138, 0.7828], ["Hf", "2i", 0.1665, 0.9082, 0.5343], ["Hf", "2i", 0.1692, 0.4147, 0.0368], ["Hf", "2i", 0.3324, 0.5979, 0.4696], ["Hf", "2i", 0.3392, 0.0962, 0.9654], ["Hf", "2i", 0.3753, 0.3843, 0.7178], ["Hf", "2i", 0.3787, 0.8784, 0.215], ["O", "2i", 0.086, 0.6326, 0.3987], ["O", "2i", 0.0994, 0.1407, 0.9066], ["O", "2i", 0.1112, 0.6467, 0.0144], ["O", "2i", 0.1116, 0.1478, 0.5237], ["O", "2i", 0.1328, 0.3654, 0.2395], ["O", "2i", 0.1457, 0.8486, 0.7405], ["O", "2i", 0.2375, 0.4476, 0.8582], ["O", "2i", 0.2383, 0.9346, 0.356], ["O", "2i", 0.2625, 0.5519, 0.6414], ["O", "2i", 0.275, 0.0464, 0.137], ["O", "2i", 0.3675, 0.1541, 0.7632], ["O", "2i", 0.3691, 0.6546, 0.2631], ["O", "2i", 0.3919, 0.8456, 0.9838], ["O", "2i", 0.3981, 0.3623, 0.4954], ["O", "2i", 0.4131, 0.8728, 0.6079], ["O", "2i", 0.4131, 0.3733, 0.1085]], "relaxed_in": "r²SCAN", "starting_structure": "an ordered model of a disordered alloy, made by putting other elements into a structure from the Materials Project or the Crystallography Open Database and relaxing it with the learned potential PET-OMat"}, "values": {"band_gap_eV": 3.83, "gap_type": null, "least_direct_gap_eV": null, "band_gap_with_spin_orbit_eV": 3.74}, "ground_state": {"method": "r²SCAN", "program": "dft", "energy_above_hull_meV_per_atom": 33, "band_gap_eV": 2.3, "band_gap_with_spin_orbit_eV": 2.22, "magnetic_order": "none"}, "run_times": {"this_property": ["HSE06 single point with band energies, 2 runs (48 atoms): 4.1 min (8 k-points, bands at 3 k-points) and 21 min (3×3×3 k-mesh, bands at 12 k-points) on 32 vCPUs (AMD EPYC).", "HSE06+SOC single point with band energies (48 atoms, 8 k-points, bands at 3 k-points): 23 min on 32 vCPUs (AMD EPYC).", "Together these used 25 vCPU-hours."]}}